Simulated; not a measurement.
{"formula": "Ac6MnSi2S14", "space_group": "P3", "property": "relaxed structure and formation energy", "method": {"name": "r²SCAN+rVV10", "program": "dft", "known_error": "On compounds with a large volume per atom in our tests, it missed measured formation enthalpies by 0.06 eV per atom and volumes by 1.7% on average."}, "notes": ["A learned potential took the relaxation's first steps, and DFT finished it. No distortion of lower symmetry was looked for, except any that an order of spins or orbitals brings, so the crystal may be unstable against one.", "The values with spin–orbit coupling rest on a further run, with no atom moved and the spins started along c. All the others leave it out.", "The hull is built from a list of measured and predicted phases of these elements, in the same method. Most of those were relaxed by a learned potential and then loosely by DFT, which in a few left the potential's cell as it was.", "In our tests the cohesive energies of 22 transition metals missed by 0.4 eV per atom on average, and a compound carries its elements' errors in proportion.", "A label such as Ac1 counts that element's sites, in the structure's order.", "Our list of phases has no other structure of this formula, so none was compared.", "Actinium has no stable isotope, so this crystal is radioactive.", "Without a U, the gap in r²SCAN+rVV10 of a compound with moments on an open d shell can be several times too narrow.", "r²SCAN+rVV10 can choose the wrong magnetic order, or give one to a crystal that really has none."], "caution": "Some of these results are doubtful; see the notes after them.", "values": {"formation_energy_eV_per_atom": -2.05, "energy_above_hull_meV_per_atom": 0, "cohesive_energy_eV_per_atom": 5.49, "band_gap_eV": 1.92, "gap_is_direct": false, "least_direct_gap_eV": 1.97, "density_g_per_cm3": 5.54, "volume_Å3_per_atom": 25.06, "magnetic_order": "ferromagnetic", "kind_of_order_is_decided_in_this_method": false, "net_moment_μB_per_formula_unit": 5.0, "formation_energy_with_spin_orbit_eV_per_atom": -2.046, "band_gap_with_spin_orbit_eV": 1.94, "dimensions_of_bonding": 3, "is_polar": true, "nearest_neighbours_Å": {"Si–S": 2.1, "Mn–S": 2.64, "Ac–S": 2.95}, "neighbours": {"Mn": "6 S (3 at 2.64 and 3 at 2.66 Å) [MnS₆ octahedron, angles 85 to 95°]", "Ac1 and Ac2": "8 S at 2.95 to 3.21 Å", "Si1 and Si2": "4 S at 2.10 to 2.14 Å [SiS₄ tetrahedron]", "S1, S2, S4 and S6": "1 Si at 2.10 to 2.14 Å and 3 Ac at 3.02 to 3.20 Å", "S3 and S5": "1 Mn at 2.64 to 2.66 Å and 4 Ac at 2.95 to 3.21 Å"}, "shortest_distances_of_other_pairs_Å": {"Mn–Ac": 3.67, "Ac–Si": 3.81}, "lowest_mixture_of_other_formulas": [{"formula": "Ac2SiS5", "space_group": "P2_1/c", "share_of_atoms": 0.696, "formation_energy_eV_per_atom": -1.977, "structure_is_by_analogy": true}, {"formula": "Ac2S3", "space_group": "Pnma", "share_of_atoms": 0.217, "formation_energy_eV_per_atom": -2.557, "structure_is_by_analogy": true}, {"formula": "MnS", "space_group": "F-43m", "share_of_atoms": 0.087, "formation_energy_eV_per_atom": -1.103, "structure_is_from": "the Materials Project"}], "energy_above_that_mixture_meV_per_atom": -23}, "structure": {"cell": {"a": 10.674, "c": 5.841}, "sites": [["Mn", "1a", 0, 0, -0.0022], ["Ac", "3d", 0.1192, 0.3575, 0.2473], ["Ac", "3d", 0.3577, 0.2369, 0.7373], ["Si", "1b", "1/3", "2/3", 0.666], ["Si", "1c", "2/3", "1/3", 0.1553], ["S", "1b", "1/3", "2/3", 0.0251], ["S", "1c", "2/3", "1/3", 0.5152], ["S", "3d", 0.0798, 0.2397, 0.7624], ["S", "3d", 0.1221, 0.5955, 0.531], ["S", "3d", 0.2395, 0.1619, 0.2377], ["S", "3d", 0.5273, 0.1214, 0.0229]], "relaxed_in": "r²SCAN+rVV10", "before_relaxation": {"source": "a guess, made by putting other elements into another crystal's structure, and relaxing or resizing it with learned potentials", "space_group": "P3", "cell": {"a": 10.696, "c": 5.909}, "sites": [["Mn", "1a", 0, 0, 0], ["Ac", "3d", 0.1204, 0.3573, 0.2475], ["Ac", "3d", 0.3571, 0.2373, 0.7421], ["Si", "1b", "1/3", "2/3", 0.6649], ["Si", "1c", "2/3", "1/3", 0.1554], ["S", "1b", "1/3", "2/3", 0.0201], ["S", "1c", "2/3", "1/3", 0.5111], ["S", "3d", 0.079, 0.2375, 0.7673], ["S", "3d", 0.1232, 0.5963, 0.5307], ["S", "3d", 0.2378, 0.1602, 0.2393], ["S", "3d", 0.5272, 0.1227, 0.0228]]}}, "notes_on_the_results": {"notes": ["Another state ties with parallel spins, which are shown by convention.", "The lowest orders that were compared lie within 1 meV per magnetic atom of each other, so in this method the crystal would order only below about 10 K, if at all, unless other pairs of spins couple more strongly.", "Through its 6 S, Mn shares faces with 6 Ac, and corners with 6 Ac. Through its 8 S, each Ac shares faces with 1 Mn and 2 Ac, edges with 4 Ac and 1 Si, and corners with 1 Mn, 6 Ac and 2 Si. Through its 4 S, each Si shares edges with 3 Ac, and corners with 6 Ac.", "The formation energy is relative to antiferromagnetic δ-Mn (lower in r²SCAN+rVV10 than its usual form), fcc Ac, diamond Si and orthorhombic S₈.", "The MnS in the mixture lies 13 meV per atom below its usual form, which is in space group Fm-3m (COD 9008675).", "The relaxed crystal is itself among the listed phases, one built by analogy with a form of Nd₆MnSi₂S₁₄.", "The magnetic order is undecided, since the lowest states are too close to rank with confidence.", "The band gap is indirect, from M to a point near k = (0.32, 0.32, 0). At their nearest, the two edges' k-points lie 0.19 Å⁻¹ apart. Both edges of the gap belong to the majority spin. The least direct gap within one spin lies at M. Here k is in the reciprocal axes of the conventional cell."]}, "run_times": {"relaxation_and_ground_state": ["The learned potential PET-OMat, first guess at the structure, which DFT may not use (23 atoms): 10 s on 4 vCPUs (AMD EPYC).", "r²SCAN+rVV10 single point, 8 runs (spin-polarised): from 14 s (23 atoms, 24 k-points, light settings) to 12 min (46 atoms, 64 k-points) on 16 vCPUs, summing to 19 min.", "r²SCAN+rVV10 relaxation (23 atoms, 24 k-points, spin-polarised, 6 steps): 4.9 min on 16 vCPUs (Intel Xeon).", "r²SCAN+rVV10 single point with band energies, 4 runs (23 atoms, spin-polarised): from 94 s (16 k-points, bands at 13 k-points) to 7.0 min (128 k-points, bands at 32 k-points) on 16 vCPUs (Intel Xeon), summing to 15 min.", "r²SCAN+rVV10+SOC single point with band energies (23 atoms, 16 k-points, bands at 13 k-points): 2.5 min on 16 vCPUs (AMD EPYC).", "Together these used 11 vCPU-hours."]}}